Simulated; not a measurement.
{"formula": "C5H11NO5S", "space_group": "P-1", "property": "Bader charges", "method": {"name": "r²SCAN+rVV10, with Bader's analysis of the density", "program": "our DFT code", "known_error": "In our tests on over 100 crystals, our DFT code's and VASP's mean charges of an element differed by 0.01 e in the median, and by about 0.3 e at most, in perchlorates, where our DFT code's match a calculation with all the electrons."}, "notes": ["Sites are numbered by element in the order of the structure's list, and are given only where an element's atoms differ by 0.05 e or more.", "A Bader charge is not an oxidation state: in a salt it's usually smaller, and in an alloy it also counts how the atoms share the space.", "Our own script averages the atoms' charges, and gives any maximum of the density on a bond between two like atoms of a non-metal or metalloid to those atoms.", "The remaining notes are on the crystal's structure and ground state.", "In a crystal of molecules, the gap in r²SCAN+rVV10 was typically 35 to 45% narrower than by G₀W₀ in our tests."], "values": {"mean_charges_e": {"C": 0.45, "H": 0.15, "O": -1.26, "N": -1.42, "S": 3.85}, "charges_of_unlike_sites_e": {"C1": 0.52, "C2": 0.34, "C3": 0.54, "C4": 0.47, "C5": 0.37, "H1": 0.05, "H2": 0.63, "H3": 0.5, "H4": 0.05, "H5": 0.08, "H6": 0.02, "H7": 0.1, "H8": 0.06, "H9": 0.04, "H10": 0.03, "H11": 0.08, "O1": -1.19, "O2": -1.4, "O3": -1.38, "O4": -1.13, "O5": -1.22}, "mean_basin_volumes_Å3": {"C": 7.1, "H": 5.6, "O": 15.7, "N": 13.5, "S": 4.0}}, "structure": {"cell": {"a": 7.241, "b": 7.271, "c": 8.9, "alpha": 68.23, "beta": 90.68, "gamma": 64.94}, "sites": [["C", "2i", -0.0075, -0.0013, 0.2183], ["C", "2i", 0.1467, 0.0917, 0.2015], ["C", "2i", 0.3734, 0.9126, 0.259], ["C", "2i", 0.3998, 0.4042, 0.7856], ["C", "2i", 0.4791, 0.9833, 0.7588], ["H", "2i", 0.0199, 0.9034, 0.1433], ["H", "2i", 0.0899, 0.7071, 0.4034], ["H", "2i", 0.0962, 0.1483, 0.4185], ["H", "2i", 0.1644, 0.8619, 0.8281], ["H", "2i", 0.1198, 0.2029, 0.0715], ["H", "2i", 0.2642, 0.3731, 0.7927], ["H", "2i", 0.3191, 0.1097, 0.7028], ["H", "2i", 0.3997, 0.4864, 0.8659], ["H", "2i", 0.3993, 0.7989, 0.3889], ["H", "2i", 0.3883, 0.5133, 0.6579], ["H", "2i", 0.4914, 0.8847, 0.8891], ["O", "2i", 0.0086, 0.8619, 0.3861], ["O", "2i", 0.2276, 0.4315, 0.4084], ["O", "2i", 0.209, 0.5003, 0.1123], ["O", "2i", 0.4095, 0.7969, 0.1567], ["O", "2i", 0.4795, 0.1578, 0.3314], ["N", "2i", 0.103, 0.228, 0.2976], ["S", "2i", 0.247, 0.3509, 0.2814]], "relaxed_in": "r²SCAN+rVV10", "starting_structure": "a measured one from the Crystallography Open Database"}, "ground_state": {"method": "r²SCAN+rVV10", "program": "our DFT code", "energy_above_hull_meV_per_atom": 253, "magnetic_order": "none"}, "notes_on_the_results": {"notes": ["The remaining notes are on the crystal's structure and ground state.", "Another structure of this formula, in space group P2_12_12_1, made of separate C₅H₁₀ON and HSO₄ groups, lies 106 meV per atom below the crystal."]}, "run_times": {"this_property": ["Our DFT code, r²SCAN+rVV10 single point with Bader charges (46 atoms, 100 k-points): 25 s on 16 vCPUs (AMD EPYC)."]}}